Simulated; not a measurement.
{"formula": "Sb2O3", "space_group": "Pccn", "property": "Raman spectrum", "method": {"name": "harmonic modes at Γ, from force constants, Born charges and Raman tensors by perturbation theory in r²SCAN, with Placzek's formula for a powder's areas at 532 nm and 300 K, off resonance", "program": "The DFT code, with our own scripts for the modes, their symmetries and their areas", "known_error": "In our tests on 40 insulators, half of 110 measured Raman lines were met within 1.4%, and nine in ten within 7%; the line of largest area was the one that is measured strongest in 8 of 10 crystals (whose spectra we took from memory), and no efficiency was set against a measured one."}, "notes": ["Strongest means of largest area. Widths aren't calculated, and a narrow line may stand taller.", "Only a few kinds of bond are examined in naming a mode's motion, so it may also stretch others.", "The values leave out spin–orbit coupling.", "The remaining notes are on the crystal's structure and ground state.", "The gap in r²SCAN is typically 20 to 30% too narrow, by our tests."], "caution": "Some of these results are doubtful; see the notes after them.", "values": {"lines_allowed_by_symmetry": 30, "strongest_line_cm-1": 302, "strongest_line_percent_of_area": 37, "strongest_line_efficiency_1e-9_per_cm_per_sr": 900, "total_efficiency_1e-9_per_cm_per_sr": 2400, "lines": [{"frequency_cm-1": 22, "symmetry": "B2g", "area_percent_of_strongest": null, "kinetic_energy_and_motion": "Sb 90%"}, {"frequency_cm-1": 70, "symmetry": "Ag", "area_percent_of_strongest": "<1", "kinetic_energy_and_motion": "Sb 83%, O 17%"}, {"frequency_cm-1": 74, "symmetry": "B3g", "area_percent_of_strongest": 5, "kinetic_energy_and_motion": "Sb 81%, O 19%"}, {"frequency_cm-1": 100, "symmetry": "B3g", "area_percent_of_strongest": "<1", "kinetic_energy_and_motion": "Sb 84%, O 16%"}, {"frequency_cm-1": 103, "symmetry": "B2g", "area_percent_of_strongest": "<1", "kinetic_energy_and_motion": "Sb 72%, O 28%"}, {"frequency_cm-1": 104, "symmetry": "B1g", "area_percent_of_strongest": "<1", "kinetic_energy_and_motion": "Sb 83%, O 17%"}, {"frequency_cm-1": 130, "symmetry": "B3g", "area_percent_of_strongest": 3, "kinetic_energy_and_motion": "O 81%, Sb 19%"}, {"frequency_cm-1": 144, "symmetry": "Ag", "area_percent_of_strongest": 27, "kinetic_energy_and_motion": "O 59%, Sb 41%"}, {"frequency_cm-1": 145, "symmetry": "B2g", "area_percent_of_strongest": "<1", "kinetic_energy_and_motion": "O 52%, Sb 48%"}, {"frequency_cm-1": 147, "symmetry": "B3g", "area_percent_of_strongest": 2, "kinetic_energy_and_motion": "Sb 57%, O 43%"}, {"frequency_cm-1": 148, "symmetry": "B1g", "area_percent_of_strongest": 14, "kinetic_energy_and_motion": "Sb 99%"}, {"frequency_cm-1": 183, "symmetry": "Ag", "area_percent_of_strongest": 9, "kinetic_energy_and_motion": "Sb 80%, O 20%"}, {"frequency_cm-1": 193, "symmetry": "B1g", "area_percent_of_strongest": "<1", "kinetic_energy_and_motion": "Sb 79%, O 21%"}, {"frequency_cm-1": 213, "symmetry": "Ag", "area_percent_of_strongest": 13, "kinetic_energy_and_motion": "O 52%, Sb 48%"}, {"frequency_cm-1": 224, "symmetry": "B2g", "area_percent_of_strongest": 11, "kinetic_energy_and_motion": "Sb 65%, O 35%"}, {"frequency_cm-1": 259, "symmetry": "B3g", "area_percent_of_strongest": 6, "kinetic_energy_and_motion": "O 62%, Sb 38%"}, {"frequency_cm-1": 279, "symmetry": "B1g", "area_percent_of_strongest": 7, "kinetic_energy_and_motion": "O 78%, Sb 22%"}, {"frequency_cm-1": 292, "symmetry": "B2g", "area_percent_of_strongest": "<1", "kinetic_energy_and_motion": "O 89%"}, {"frequency_cm-1": 302, "symmetry": "Ag", "area_percent_of_strongest": 100, "kinetic_energy_and_motion": "O 66%, Sb 34%"}, {"frequency_cm-1": 442, "symmetry": "B1g", "area_percent_of_strongest": 11, "kinetic_energy_and_motion": "O 89%"}, {"frequency_cm-1": 489, "symmetry": "B2g", "area_percent_of_strongest": 4, "kinetic_energy_and_motion": "O 94%; stretches Sb–O"}, {"frequency_cm-1": 493, "symmetry": "B3g", "area_percent_of_strongest": "<1", "kinetic_energy_and_motion": "O 90%; stretches Sb–O"}, {"frequency_cm-1": 504, "symmetry": "Ag", "area_percent_of_strongest": 38, "kinetic_energy_and_motion": "O 90%; stretches Sb–O"}, {"frequency_cm-1": 528, "symmetry": "B1g", "area_percent_of_strongest": "<1", "kinetic_energy_and_motion": "O 99%; stretches Sb–O"}, {"frequency_cm-1": 588, "symmetry": "Ag", "area_percent_of_strongest": 10, "kinetic_energy_and_motion": "O 95%; stretches Sb–O"}, {"frequency_cm-1": 588, "symmetry": "B3g", "area_percent_of_strongest": "<1", "kinetic_energy_and_motion": "O 95%; stretches Sb–O"}, {"frequency_cm-1": 603, "symmetry": "B2g", "area_percent_of_strongest": 1, "kinetic_energy_and_motion": "O 98%; stretches Sb–O"}, {"frequency_cm-1": 670, "symmetry": "B1g", "area_percent_of_strongest": "<1", "kinetic_energy_and_motion": "O 95%; stretches Sb–O"}, {"frequency_cm-1": 677, "symmetry": "B2g", "area_percent_of_strongest": 5, "kinetic_energy_and_motion": "O 94%; stretches Sb–O"}, {"frequency_cm-1": 715, "symmetry": "B3g", "area_percent_of_strongest": "<1", "kinetic_energy_and_motion": "O 95%; stretches Sb–O"}], "optical_modes_by_where_symmetry_allows_them": {"Raman": "7Ag + 7B1g + 8B2g + 8B3g", "infrared": "6B1u + 7B2u + 7B3u", "neither Raman nor infrared": "7Au"}, "mean_electronic_permittivity": 4.77}, "structure": {"cell": {"a": 5.029, "b": 12.519, "c": 5.438}, "sites": [["Sb", "8e", 0.0465, 0.1274, 0.1786], ["O", "4c", 0.25, 0.25, 0.5247], ["O", "8e", 0.152, 0.0592, 0.8567]], "relaxed_in": "r²SCAN", "starting_structure": "a measured one from the Crystallography Open Database"}, "measured": ["The measured highest Raman-active phonon that isn't an LO mode is 683 cm⁻¹, by Raman scattering (Sans et al., 2021).", "A measured frequency includes anharmonicity, which a harmonic one leaves out, and a mode that the measurement doesn't see can lie higher."], "ground_state": {"method": "r²SCAN", "program": "dft", "energy_above_hull_meV_per_atom": 0, "magnetic_order": "none"}, "notes_on_the_results": {"notes": ["Its lines under 50 cm⁻¹ aren't counted among the strongest, in the shares or in the efficiencies. They lie close to the laser's own line, and their areas go nearly as the inverse square of an unsure frequency. As calculated, and in percent of the strongest line above 50 cm⁻¹, the area is under 1 at 22 cm⁻¹.", "In the vibration at 302 cm⁻¹, with the largest move of an atom taken as 0.1 Å, the first-order changes of length include +0.01 to +0.06 Å for Sb–O (1.99 to 2.03 Å long, and changing most at 2.03).", "For the three strongest lines above 50 cm⁻¹, the sites with at least 15% of the kinetic energy are: O1 (60%) and Sb (34%) in the Ag line at 302 cm⁻¹; O2 (84%) in the Ag line at 504 cm⁻¹; O2 (56%) and Sb (41%) in the Ag line at 144 cm⁻¹. An element's sites are numbered in the structure's order.", "With a least direct gap of only 2.66 eV in r²SCAN, the Raman strengths are rough, and in our test a gap of 1.2 eV gave ZnO the wrong strongest line. They grow fast as a gap narrows, so any error in the gap shows in them, and a laser of 2.33 eV that is near the real gap, or above it, gives other strengths, by resonance.", "The lowest frequency is too near zero to tell whether the crystal would distort, since for such a vibration a real one under 20 cm⁻¹ can't be told from an imaginary one.", "The polar mode at 9 cm⁻¹ is so soft that a small error in the forces would move it far.", "In its harmonic spectrum, by frozen waves, a mode at Γ or on the zone's boundary is too soft, beside the calculation's noise, to be sure of its frequency or that it's real.", "The remaining notes are on the crystal's structure and ground state.", "The crystal's relaxation moved far from the starting structure."]}, "run_times": {"this_property": ["r²SCAN DFPT Γ-point phonons, permittivity and Born charges with their ground state (20 atoms, 48 k-points, further k-points of its own for the field's response): 69 s on 16 vCPUs (AMD EPYC).", "r²SCAN DFPT Γ-point phonons with their ground state (20 atoms, 160 k-points): 1.7 min on 16 vCPUs (AMD EPYC).", "r²SCAN DFPT Raman tensors and χ⁽²⁾ with their ground state (20 atoms, 50 k-points, further k-points of its own for the field's response): 2.0 min on 16 vCPUs (AMD EPYC).", "Together these used 77 vCPU-minutes."]}}